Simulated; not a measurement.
{"formula": "Zr2FeZn3", "space_group": "R-3m", "property": "relaxed structure and formation energy", "method": {"name": "r²SCAN", "program": "dft", "known_error": "On magnetic metals in our tests, it missed measured formation enthalpies by 0.08 eV per atom and volumes by 2% on average. Its competing phases and elements may have used any of our builds. Put on one zero, their energies agreed within 0.13 meV per atom in nine of ten, but about one magnetic run in fifty ended in another state."}, "notes": ["A learned potential took the relaxation's first steps, and DFT finished it. No distortion of lower symmetry was looked for, except any that an order of spins or orbitals brings, so the crystal may be unstable against one.", "The hull is built from a list of measured and predicted phases of these elements, in the same method. Most of those were relaxed by a learned potential and then loosely by DFT, which in a few left the potential's cell as it was.", "In our tests the cohesive energies of 22 transition metals missed by 0.4 eV per atom on average, and a compound carries its elements' errors in proportion.", "The states at the Fermi level are averaged over about 0.1 eV.", "The formation energy is relative to ω-Zr (lower in r²SCAN than its usual form), ferromagnetic bcc Fe and hcp Zn.", "Our list of phases has no other structure of this formula, so none was compared.", "r²SCAN puts the magnetic metals Cr, Fe and Co too low in energy beside many of their compounds, so one that has been made can seem unstable, most of all where that element is among its competing phases. In our tests, the formation energies of CoSb, Co₂P, Zr₂Co, HfCo₂, FeGe, FeSi and Cr₃Si lay about 0.1 to 0.2 eV per atom above measured ones, but those of Pt's alloys with Cr or Fe (CrPt₃, FePt, FePt₃ and Fe₃Pt) lay about as far below.", "r²SCAN can give a metal moments that are too large, or that the real one lacks, and can choose the wrong order."], "values": {"formation_energy_eV_per_atom": -0.257, "energy_above_hull_meV_per_atom": 73, "cohesive_energy_eV_per_atom": 3.67, "band_gap_eV": 0.0, "states_at_fermi_level_per_eV_per_atom": 0.68, "unenhanced_sommerfeld_coefficient_mJ_per_K2_per_mol_of_atoms": 1.6, "density_g_per_cm3": 7.38, "volume_Å3_per_atom": 16.29, "magnetic_order": "ferrimagnetic", "kind_of_order_is_decided_in_this_method": true, "net_moment_μB_per_formula_unit": 0.55, "dimensions_of_bonding": 3, "is_polar": false, "nearest_neighbours_Å": {"Zn–Zn": 2.57, "Fe–Zn": 2.6, "Zr–Fe": 3.02}, "neighbours": {"Zr": "3 Fe at 3.02 Å, 9 Zn (6 at 3.03 and 3 at 3.05 Å) and 4 Zr (3 at 3.15 and 1 at 3.21 Å)", "Fe": "6 Zn at 2.60 Å and 6 Zr at 3.02 Å [icosahedron]", "Zn": "4 Zn at 2.57 Å, 2 Fe at 2.60 Å and 6 Zr (4 at 3.03 and 2 at 3.05 Å) [icosahedron]"}, "lowest_mixture_of_other_formulas": [{"formula": "ZrZn2", "space_group": "Fd-3m", "share_of_atoms": 0.75, "formation_energy_eV_per_atom": -0.374, "structure_is_from": "the Materials Project"}, {"formula": "ZrFe2", "space_group": "Fd-3m", "share_of_atoms": 0.25, "formation_energy_eV_per_atom": -0.199, "structure_is_from": "the Materials Project"}], "energy_above_that_mixture_meV_per_atom": 73}, "structure": {"cell": {"a": 5.143, "c": 12.798}, "sites": [["Zr", "6c", 0, 0, 0.3744], ["Fe", "3a", 0, 0, 0], ["Zn", "9d", 0.5, 0, 0.5]], "relaxed_in": "r²SCAN", "before_relaxation": {"source": "a calculated one from the Alexandria database", "space_group": "R-3m", "cell": {"a": 5.148, "c": 12.796}, "sites": [["Zr", "6c", 0, 0, 0.3733], ["Fe", "3a", 0, 0, 0], ["Zn", "9d", 0.5, 0, 0.5]]}}, "run_times": {"relaxation_and_ground_state": ["The learned potential PET-OMat, first guess at the structure, which DFT may not use (6 atoms): 7 s on 4 vCPUs (AMD EPYC).", "r²SCAN single point, 2 runs (6 atoms, spin-polarised): 37 s (448 k-points, light settings) and 52 s (98 k-points) on 4 vCPUs (AMD EPYC).", "r²SCAN relaxation, 4 runs (spin-polarised, 5 steps): from 7 s (12 atoms, 196 k-points) to 22 s (12 atoms, 200 k-points) on 16 vCPUs (AMD EPYC), summing to 62 s.", "r²SCAN single point, 5 runs: from 9 s (6 atoms, 448 k-points, light settings) to 24 s (6 atoms, 1,024 k-points, spin-polarised) on 4 vCPUs (AMD EPYC), summing to 72 s.", "r²SCAN single point, 5 runs (spin-polarised): from 11 s (24 atoms, 128 k-points, light settings) to 30 s (24 atoms, 256 k-points) on 16 vCPUs (AMD EPYC), summing to 77 s.", "r²SCAN single point with band energies (6 atoms, 1,024 k-points, bands at 247 k-points, spin-polarised): 15 s on 16 vCPUs (AMD EPYC).", "Together these used 52 vCPU-minutes."]}}